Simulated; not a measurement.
{"formula": "La2RuSi3", "space_group": "Fmmm", "property": "Mössbauer parameters", "of": {"nucleus": "99Ru"}, "method": {"name": "r²SCAN", "program": "dft", "known_error": "In our tests its isomer shifts missed 11 measured ones by 0.06 mm/s on average, of a range of 1.9."}, "notes": ["The parameters are for atoms at rest. Velocities are for the γ ray of 89.4 keV. The coupling is eQVzz, for the excited level's tabulated quadrupole moment Q of +231 mb (Stone, IAEA, INDC(NDS)-0833, 2021).", "The isomer shift is against Ru metal, from the density at the nucleus by a straight line that is fitted to the measured shifts of 11 sites. Four of those are complex ions, which we calculated in salts of our own choice. We haven't compared this nucleus's calculated couplings with measured ones."], "structure": {"cell": {"a": 8.357, "b": 8.729, "c": 14.355}, "sites": [["La", "8f", 0.25, 0.25, 0.25], ["La", "8h", 0, 0.2418, 0], ["Ru", "8i", 0, 0, 0.1664], ["Si", "8i", 0, 0, 0.3322], ["Si", "16n", 0.2505, 0, 0.4156]], "relaxed_in": "r²SCAN", "starting_structure": "a calculated one from the Alexandria database"}, "values": {"sites": {"Ru": {"isomer_shift_mm_per_s": -0.18, "quadrupole_coupling_mm_per_s": 1.21, "Vzz_1e21_V_per_m2": 15.6, "asymmetry": 0.16, "Vzz_axis": "along b"}}}, "ground_state": {"method": "r²SCAN", "program": "dft", "energy_above_hull_meV_per_atom": 86, "magnetic_order": "none"}, "notes_on_the_results": {"notes": ["By Löwdin's projections, Ru's d orbitals hold 7.57 electrons, and dxy + dx²−y² − (dxz + dyz)/2 − dz² is −0.18, with z along the axis of Vzz. These counts move charge from anions to cations, so they compare only between sites with like neighbours, and to about 0.03 electron. A positive imbalance makes Vzz more positive, but uneven p orbitals, which aren't counted, often outweigh it."]}, "run_times": {"this_property": ["r²SCAN single point with electric field gradients, 2 runs (12 atoms): 10 s (768 k-points) and 10 s (360 k-points) on 16 vCPUs (AMD EPYC).", "r²SCAN single point (12 atoms, 360 k-points): 11 s on 16 vCPUs (AMD EPYC).", "Together these used 8.3 vCPU-minutes."]}}